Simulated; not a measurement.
{"formula": "Cs2CaTa6Cl18", "space_group": "R-3", "property": "large polarons", "method": {"name": "r²SCAN, by Fröhlich's model and Feynman's solution of it, from the band masses, the Born charges and the vibrations at Γ", "program": "dft", "known_error": "In our tests on six simple semiconductors and halides, the electrons' coupling lay within 20% of the value that follows from measurements in five (listed by Devreese, arXiv:cond-mat/0004497) and was half of it in CuCl (whose measured phonon we took from memory), and holes, edges of d or f bands and compounds of Pb, Bi or Po weren't tested."}, "notes": ["Spin–orbit coupling is left out. Where an edge is made of the levels of Ta, other than s levels, it can change that carrier's mass severalfold, and the other values change with the mass.", "Masses are in electron masses, at the polar phonons' energy from each band edge, and α is the Fröhlich coupling. The model leaves out short-range forces, which can trap a carrier whatever its α.", "Here k is in the reciprocal vectors of the cell that is given.", "The remaining notes are on the crystal's structure and ground state.", "The gap of a halide in r²SCAN is typically 25 to 35% too narrow, by our tests.", "With spin–orbit coupling a gap in r²SCAN is usually too narrow, so it needn't be nearer the real one than the gap without."], "structure": {"cell": {"a": 9.504, "c": 26.023}, "sites": [["Cs", "6c", 0, 0, 0.2754], ["Ca", "3a", 0, 0, 0], ["Ta", "18f", 0.041, 0.1922, 0.5451], ["Cl", "18f", 0.0144, 0.2453, 0.938], ["Cl", "18f", 0.0486, 0.2299, 0.392], ["Cl", "18f", 0.0544, 0.2578, 0.1662]], "relaxed_in": "r²SCAN", "starting_structure": "a calculated one from the Materials Cloud three-dimensional crystals database, as copied in the data set Massive Atomic Diversity"}, "values": {"electron_frohlich_coupling": null, "electron_polaron_binding_meV": null, "electron_polaron_mass_m_e": null, "hole_frohlich_coupling": 5.18, "hole_polaron_binding_meV": 125, "hole_polaron_mass_m_e": null, "mean_longitudinal_polar_phonon_meV": 22}, "ground_state": {"method": "r²SCAN", "program": "dft", "energy_above_hull_meV_per_atom": 0, "magnetic_order": "none"}, "notes_on_the_results": {"notes": ["ε∞ is 3.97 and ε₀ is 6.63, and 1/ε∞ − 1/ε₀, as a mean over directions, is 0.101. The longitudinal polar modes that screen most lie between 7 and 41 meV. One mean stands for them only roughly.", "Electrons, at a point near k = (0.29, −0.1, 0.67): the conductivity mass is 6.9, and α uses ⟨√m⟩² = 8.1. Summed over the polar modes, α is 7.44, and with a mean phonon of 22 meV the length √(ħ/2mω) is 4.6 Å. The polaron is bound by 197 meV, and its mass is 200. With the band's anisotropy, the coupling adds to the polaron's mass, to first order, as α = 9.08 would in a round band. By direction and band, the masses run from about 2.3 to 32 or more, so one mass stands for them only roughly. The polaron's binding and mass are unsure, since so strongly coupled a carrier may well trap itself and hop, which a large polaron's model doesn't describe. None of these numbers for the electrons counts as a value, since in some directions their band turns back short of the energy at which its mass is fitted, so that the fitted masses jump from one direction to the next.", "Holes, at the zone-boundary point k = (0, 0, 1.5): the conductivity mass is 4.1, and α uses ⟨√m⟩² = 3.9. Summed over the polar modes, α is 5.18, and with a mean phonon of 22 meV the length √(ħ/2mω) is 6.6 Å. The polaron is bound by 125 meV, and its mass is 20. With the band's anisotropy, the coupling adds to the polaron's mass, to first order, as α = 5.89 would in a round band. By direction and band, the masses run from about 1.9 to 6.1 or more, so one mass stands for them only roughly. The polaron's mass counts as no value, since at so strong a coupling it rises steeply with any error in α, and the carrier may trap itself.", "Each band within 0.12 eV of an edge is calculated out to 0.4 Å⁻¹ from it, and interpolated smoothly between the calculated directions. The conductivity mass is from the carriers' mean squared speed in those bands, by Boltzmann's weights. Their kT is set to two fifths of the phonons' energy, so that a parabolic band's current would be carried at that energy.", "For the coupling and the range of masses, a band is taken as a parabola in each direction, which understates α and the polaron's mass where it flattens further out. Where it doesn't reach the phonons' energy, the parabola is fitted where it comes nearest to that, and is rough. In the coupling, a split-off band counts by its Boltzmann factor at 300 K, or is left out if it's over 0.04 eV away and flat in some direction. A polaron's mass is the conductivity mass times the factor that Feynman's whole solution gives for the ellipsoid that best fits its band."]}, "run_times": {"this_property": ["r²SCAN DFPT Γ-point phonons, permittivity and Born charges with their ground state (27 atoms, 25 k-points, further k-points of its own for the field's response): 1.7 min on 16 vCPUs (Intel Xeon).", "r²SCAN single point with band energies, 2 runs (27 atoms, 16 k-points): 27 s (bands at 77 k-points) and 2.3 min (bands at 393 k-points) on 16 vCPUs (Intel Xeon).", "r²SCAN single point with band energies (27 atoms, 16 k-points, bands at 1 k-point): 22 s on 4 vCPUs (Intel Xeon).", "Together these used 73 vCPU-minutes."]}}